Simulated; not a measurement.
{"formula": "Fe2As", "space_group": "P4/nmm", "property": "Bader charges", "method": {"name": "r²SCAN, with Bader's analysis of the density", "program": "our DFT code", "known_error": "In our tests on over 100 crystals, our DFT code's and VASP's mean charges of an element differed by 0.01 e in the median, and by about 0.3 e at most, in perchlorates, where our DFT code's match a calculation with all the electrons."}, "notes": ["Sites are numbered by element in the order of the structure's list, and are given only where an element's atoms differ by 0.05 e or more.", "A Bader charge is not an oxidation state: in a salt it's usually smaller, and in an alloy it also counts how the atoms share the space.", "Our own script averages the atoms' charges, and gives any maximum of the density on a bond between two like atoms of a non-metal or metalloid to those atoms.", "Electrons between the atoms, as in an electride, count as an atom's unless the density has a maximum there.", "The remaining notes are on the crystal's structure and ground state.", "r²SCAN puts the magnetic metals Cr, Fe and Co too low in energy beside many of their compounds, so one that has been made can seem unstable, most of all where that element is among its competing phases.", "r²SCAN can give a metal moments that are too large, or that the real one lacks, and can choose the wrong order."], "caution": "The crystal's structure or ground state is in some doubt; see the notes after the results.", "values": {"mean_charges_e": {"Fe": 0.37, "As": -0.74}, "charges_of_unlike_sites_e": {"Fe1": 0.27, "Fe2": 0.47}, "mean_basin_volumes_Å3": {"Fe": 11.2, "As": 19.5}}, "structure": {"origin_choice": 2, "cell": {"a": 3.83, "c": 5.72}, "sites": [["Fe", "2a", 0.75, 0.25, 0], ["Fe", "2c", 0.25, 0.25, 0.2793], ["As", "2c", 0.25, 0.25, 0.7186]], "relaxed_in": "r²SCAN", "starting_structure": "a measured one from the Crystallography Open Database"}, "ground_state": {"method": "r²SCAN", "program": "our DFT code", "energy_above_hull_meV_per_atom": 42, "magnetic_order": "antiferromagnetic"}, "notes_on_the_results": {"notes": ["The remaining notes are on the crystal's structure and ground state.", "Its volume ends 7% larger than in the measured structure from which it began, which is beyond the usual error.", "Learned potentials relaxed some other structures of this formula and put them higher, and DFT didn't calculate them, so one may still be lower."]}, "run_times": {"this_property": ["Our DFT code, r²SCAN single point with Bader charges (12 atoms, 486 k-points, spin-polarised): 22 s on 16 vCPUs (AMD EPYC)."]}}